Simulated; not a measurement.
{"formula": "CuAgAu2", "space_group": "I4/mmm", "property": "plasma frequency and Fermi velocity", "method": {"name": "r²SCAN", "program": "The DFT code and BoltzTraP2 26.3.1", "known_error": "In our tests on 28 metals, its plasma frequencies missed the measured ones by 13% in the median and were mostly too high, most of all in the magnets Fe and FeSn, at 1.7 and 2.6 times the measured."}, "notes": ["BoltzTraP2 interpolated the bands from 301 irreducible k-points. The sums over the Fermi surface are at 300 K, without spin–orbit coupling. The plasma frequency is Drude's, unscreened. All electrons are taken to have one mean free path λ, which isn't calculated. Correlations that make electrons heavier are left out."], "structure": {"cell": {"a": 4.015, "c": 7.951}, "sites": [["Cu", "2a", 0, 0, 0], ["Ag", "2b", 0, 0, 0.5], ["Au", "4d", 0, 0.5, 0.25]], "relaxed_in": "r²SCAN", "starting_structure": "a calculated one from the Alexandria database"}, "values": {"plasma_frequency_eV": 8.4, "rms_fermi_velocity_1e5_m_per_s": 12.7, "resistivity_times_mean_free_path_1e-16_ohm_m2": 9.25, "lowest_plasma_frequency_eV": 8.4, "highest_plasma_frequency_eV": 8.42, "resistivity_times_mean_free_path_along_best_axis_1e-16_ohm_m2": 9.25, "resistivity_times_mean_free_path_along_worst_axis_1e-16_ohm_m2": 9.26}, "ground_state": {"method": "r²SCAN", "program": "dft", "energy_above_hull_meV_per_atom": 45, "magnetic_order": "none"}, "notes_on_the_results": {"notes": ["The plasma frequency is 8.40 eV in the ab plane and 8.42 along c, with a root mean square of 8.40. On their own k-mesh, these sums have 0.27 states per eV and atom at the Fermi level.", "The resistivity times λ is 9.25 × 10⁻¹⁶ Ω m² in the ab plane and 9.26 along c, with a harmonic mean of 9.25.", "The remaining notes are on the crystal's structure and ground state.", "The crystal lies 45 meV per atom above another structure of this formula, one from Alexandria in space group P4/mmm."]}, "run_times": {"this_property": ["r²SCAN single point with band energies, 3 runs (4 atoms, 800 k-points): from 8 s (bands at 105 k-points) to 29 s (bands at 320 k-points) on 4 vCPUs, summing to 48 s.", "BoltzTraP2, band interpolation and Boltzmann transport, 2 runs (4 atoms, 3 bands): 7 s (105 irreducible k-points) and 7 s (301 irreducible k-points) on 4 vCPUs (Intel Xeon).", "Together these used 4.1 vCPU-minutes."]}}